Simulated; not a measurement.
{"formula": "Y6AuSe3S2", "space_group": "C2/m", "property": "optical response and colour of a metal", "method": {"name": "r²SCAN", "program": "dft", "known_error": "In our tests on 21 metals, its reflectance near 633 nm missed the measured one by 4 percentage points in the median, but by 19 to 28 in copper, TiN and AuAl₂, and in an earlier test by 38 in VN."}, "notes": ["The spectrum is that of independent particles, without local fields or spin–orbit coupling. The free electrons' damping isn't calculated, but taken as 0.1 eV. The transitions between bands are smeared by 0.1 eV, and their lifetimes, which would smooth peaks and dips, are left out.", "A reflectance is a flat surface's at normal incidence, and the colour is that of its mirror reflection in daylight. They and ε are means over polarisations. The film is free-standing and has that mean ε, and the sunlight is AM1.5G. The sphere is far smaller than the wavelength, and a value for a range is a mean over photon energy.", "The lowest plasmon is taken as the first energy at which ε₁ rises through zero with an ε₂ under 2, or under 5 if that zero is sharp. The strongest peak of energy loss can lie far higher. Over 8 eV ε₁ often grazes zero, so the plasmon can be many eV wide, and another zero could have counted. Its energy hasn't been tested against measurement."], "structure": {"cell": {"a": 7.005, "b": 12.115, "c": 7.043, "beta": 109.28}, "sites": [["Y", "4i", 0.2566, 0, 0.7625], ["Y", "8j", 0.2464, 0.1679, 0.2372], ["Au", "2a", 0, 0, 0], ["Se", "2d", 0, 0.5, 0.5], ["Se", "4h", 0, 0.1684, 0.5], ["S", "4g", 0, 0.3341, 0]], "relaxed_in": "r²SCAN", "starting_structure": "a calculated one from the Alexandria database"}, "values": {"unscreened_plasma_energy_of_free_electrons_eV": 2.42, "least_unscreened_plasma_energy_over_polarisations_eV": 2.21, "polarisation_of_plasmon_and_onset": "in the direction in which the crystal conducts best", "lowest_plasmon_eV": 16.43, "interband_onset_eV": null, "reflectance_percent": {"450 nm": 28, "550 nm": 44, "633 nm": 54, "650 nm": 54}, "permittivity_at_633_nm": {"ε1": -4.5, "ε2": 9.3}, "interband_ε2": {"0.5 eV": 32, "0.75 eV": 36, "1 eV": 29, "1.25 eV": 25, "1.5 eV": 18, "2 eV": 8.6, "3 eV": 3.9, "5 eV": 4.7}, "plasmonic_quality_−ε1/ε2_at_633_nm": 0.48, "colour_CIELAB": {"L*": 73, "a*": 2, "b*": 20, "C*": 20}, "sunlight_absorbed_by_an_opaque_piece_percent": 49, "daylight_through_a_10_nm_film_percent": 51, "width_of_hyperbolic_range_eV": 0.0, "absorption_of_a_small_sphere_in_water_um2_per_um3": {"400 to 700 nm": 34, "700 to 1350 nm": 7.4}, "mean_interband_ε2_from_800_to_2500_nm": 28}, "ground_state": {"method": "r²SCAN", "program": "dft", "energy_above_hull_meV_per_atom": 0, "magnetic_order": "none"}, "notes_on_the_results": {"notes": ["The free electrons' plasma energy is 2.42 eV (2.6 at 44° from c, 2.5 at 25° from a and 2.2 along b). The plasmon is given for light polarised in the direction in which the crystal conducts best. That polarisation's ε₁ first rises through zero at 0.45 eV, but with an ε₂ of 33 that is too damped to count as a plasmon. The lowest zero that is sharp, or has little loss, is the plasmon at 16.43 eV.", "Up to 8 eV, the mean ε₂ of the transitions between bands has a local peak of 7.7 at 6.1 eV. For light polarised in the direction in which the crystal conducts best, the ε₂ of the transitions between bands is already over 1 at 0.3 eV, the lowest energy that is looked at, so no onset is given. A clear window, in which it stays under 1 just above the plasmon, is looked for only where the plasmon lies under 5 eV.", "At 633 nm, depending on the polarisation, the reflectance runs from 48 to 58%, a contrast of 10 points.", "Between 0.5 and 5 eV, a small sphere of it in water absorbs with its most prominent peak at 2.60 eV, where its cross-section for each volume is 42 μm² per μm³ and ε is −0.80 + 4.6i for the polarisation that absorbs most. The sphere's plasmon needs ε₁ near −3.5 and a small ε₂.", "From 0.84 eV to 1.27 eV, ε₁ is negative for one polarisation and positive for another, and that is the widest of several such stretches. But to count as hyperbolic it has to be larger in size than ε₂ in both, and no such range is 0.05 eV wide. Within that stretch it comes nearest at 1.12 eV, where ε is −3.9 + 30i along b and 3.4 + 28i at 35° from a."]}, "run_times": {"this_property": ["r²SCAN single point with independent-particle optics (12 atoms, 216 k-points, 182 bands, k·p interpolation between the k-points): 74 s on 16 vCPUs (AMD EPYC)."]}}